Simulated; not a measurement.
{"formula": "In2Te2Se", "space_group": "Cc", "property": "point defect", "of": {"defect": "N on Se's site"}, "method": {"name": "HSE06 supercell at one k-point, with the atoms held where r²SCAN+rVV10 left them after a search in PBEsol, and corrected for its size", "program": "VASP 6.6.1, with our DFT code for the band gap and the permittivities, and pydefect 0.10.1 for the correction", "known_error": "Only two deep acceptors' levels were checked, which were 0.06 and 0.13 eV deeper than measured."}, "notes": ["Charges from +3 to −1 were calculated, in a supercell of 50 atoms whose images lie 12.2 Å apart. There, at one mean-value k-point, away from Γ, VASP relaxed 16 defect structures with PBEsol, and then, with r²SCAN+rVV10, the best at each charge that the defect held. A relaxation stops, often at its first step in the second functional, once it is predicted to gain under 4 meV more in the first or 8 meV in the second, and that gain is counted. One that runs out of steps may have up to 50 meV left. The size correction (after Kumagai and Oba) uses a static permittivity of 10.8 to 15.1 by axis.", "Only the nearest neighbours are listed, so longer bonds may be left out.", "The remaining notes are on the crystal's structure and ground state.", "The gap in r²SCAN+rVV10 is typically 20 to 30% too narrow, by our tests.", "With spin–orbit coupling a gap in r²SCAN+rVV10 is usually too narrow, so it needn't be nearer the real one than the gap without."], "caution": "Some of these results are doubtful; see the notes after them.", "structure": {"cell": {"a": 7.445, "b": 12.829, "c": 7.536, "beta": 109.44}, "sites": [["In", "4a", 0, 0.0895, 0], ["In", "4a", 0.046, 0.2575, 0.5094], ["Te", "4a", 0.1494, 0.2773, 0.9034], ["Te", "4a", 0.1939, 0.076, 0.3937], ["Se", "4a", 0.1397, 0.4185, 0.3629]], "relaxed_in": "r²SCAN+rVV10", "starting_structure": "a calculated one, made by putting other elements into a structure from the Materials Project or the Crystallography Open Database and relaxing it with the learned potential PET-OMat"}, "values": {"host_band_gap_eV": 1.69, "stable_charges": [2, 1, 0, -1], "transition_levels": [{"charges": "+2/+1", "above_valence_band_eV": 0.32, "below_conduction_band_eV": 1.36}, {"charges": "+1/0", "above_valence_band_eV": 0.62, "below_conduction_band_eV": 1.06}, {"charges": "0/-1", "above_valence_band_eV": 0.75, "below_conduction_band_eV": 0.93}]}, "ground_state": {"method": "r²SCAN+rVV10", "program": "our DFT code", "energy_above_hull_meV_per_atom": 11, "magnetic_order": "none"}, "notes_on_the_results": {"notes": ["VASP then ran HSE06 on six of the defect's structures and on the perfect cell, with the atoms held. Those are the states that were stable in r²SCAN or might become so, and the hybrid hasn't tested any other charge. The valence-band top is the perfect cell's highest level, moved by r²SCAN's step from its k-point to the true top, and the gap of 1.7 eV is HSE06's by our DFT code. These values leave out spin–orbit coupling, which narrows the ground state's gap by 0.17 eV.", "As the Fermi level rises through the gap, the defect's charge goes from +2 to +1, then 0, then −1. (+2/+1) lies 0.32 eV above the valence-band top and 1.36 eV below the conduction-band bottom. (+1/0) lies 0.62 eV above the valence-band top and 1.06 eV below the conduction-band bottom. (0/−1) lies 0.75 eV above the valence-band top and 0.93 eV below the conduction-band bottom.", "Counting from the valence-band top, the study from r²SCAN+rVV10's energies, in the same gap, has (+2/+1) at 0.26 eV; (+1/0) at 0.37 eV; (0/−1) at 0.64 eV.", "At a charge of −1, it has 2 In at 2.11 Å and 1 Te at 2.22 Å, where Se had 2 In at 2.54 Å, and lies 1.0 Å off the site, and one Te atom has moved 1.0 Å towards the defect's site. At a charge of 0, with one unpaired electron and 69% of the atoms' spin on one Se and one N, it has 1 Se at 1.80 Å and 2 In at 2.16 Å, where Se had 2 In at 2.54 Å, and lies 1.2 Å off the site, and one Se atom has moved 1.9 Å towards the defect's site. At a charge of +1, it has 1 Se at 1.83 Å and 2 In at 2.12 to 2.15 Å, where Se had 2 In at 2.54 Å, and lies 1.2 Å off the site, and one Se atom has moved 1.8 Å towards the defect's site. At a charge of +2, with one unpaired electron and 81% of the atoms' spin on one N and one Se, it has 1 Se at 1.78 Å and 2 In at 2.17 to 2.21 Å, where Se had 2 In at 2.54 Å, and lies 1.4 Å off the site, and one Se atom has moved 1.7 Å towards the defect's site.", "The charge 0 is stable by only 0.07 eV, which is within this method's error, so it may not be stable at all."]}, "run_times": {"this_property": ["Our DFT code, r²SCAN single point, 2 runs (10 atoms): 18 s (3×3×3 k-mesh) and 29 s (5×5×5 k-mesh) on 4 vCPUs.", "Our DFT code, r²SCAN single point with band energies, 3 runs (10 atoms): from 8 s (3×3×3 k-mesh, bands at 5 k-points) to 52 s (3×3×3 k-mesh, bands at 76 k-points) on 4 vCPUs, summing to 79 s.", "Our DFT code, HSE06 single point with band energies (10 atoms, 60 k-points, bands at 3 k-points): 2.7 min on 32 vCPUs (Intel Xeon).", "Our DFT code, r²SCAN DFPT Γ-point phonons, permittivity and Born charges with their ground state (10 atoms, 84 k-points, 135-point k-mesh for the density and further k-points of its own for the field's response): 7.0 min on 4 vCPUs (AMD EPYC).", "pydefect, finite-size charge corrections, 24 runs: 2 to 3 s each on 4 vCPUs (AMD EPYC), summing to 55 s.", "Its runs, timed or not, include those on the perfect crystal, and the semilocal search for the defect's structures."]}}